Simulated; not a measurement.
{"formula": "GdNiGe2", "space_group": "Cmcm", "property": "relaxed structure and formation energy", "method": {"name": "r²SCAN", "program": "dft", "known_error": "On alloys and other crystals with few anions or none in our tests, it missed measured formation enthalpies by 0.05 eV per atom and volumes by 1.5% on average. Its competing phases and elements may have used one too. Put on one zero, their energies agreed within 0.13 meV per atom in nine of ten, but about one magnetic run in fifty ended in another state."}, "notes": ["A learned potential took the relaxation's first steps, and DFT finished it. No distortion of lower symmetry was looked for, except any that an order of spins or orbitals brings, so the crystal may be unstable against one.", "The hull is built from a list of measured and predicted phases of these elements, in the same method. Most of those were relaxed by a learned potential and then loosely by DFT, which in a few left the potential's cell as it was.", "In our tests the cohesive energies of 22 transition metals missed by 0.4 eV per atom on average, and a compound carries its elements' errors in proportion.", "The states at the Fermi level are averaged over about 0.1 eV.", "A label such as Ge1 counts that element's sites, in the structure's order.", "The formation energy is relative to ferromagnetic hcp Gd, ferromagnetic fcc Ni and diamond Ge.", "r²SCAN can choose the wrong magnetic order in a metal."], "caution": "Some of these results are doubtful; see the notes after them.", "values": {"formation_energy_eV_per_atom": -0.737, "energy_above_hull_meV_per_atom": 0, "cohesive_energy_eV_per_atom": 4.85, "band_gap_eV": 0.0, "states_at_fermi_level_per_eV_per_atom": 0.4, "unenhanced_sommerfeld_coefficient_mJ_per_K2_per_mol_of_atoms": 0.94, "density_g_per_cm3": 8.41, "volume_Å3_per_atom": 17.83, "magnetic_order": "antiferromagnetic", "kind_of_order_is_decided_in_this_method": true, "net_moment_μB_per_formula_unit": 0.0, "dimensions_of_bonding": 3, "is_polar": false, "nearest_neighbours_Å": {"Ni–Ge": 2.3, "Gd–Ge": 3.13}, "neighbours": {"Gd": "10 Ge (6 at 3.13, 2 at 3.15 and 2 at 3.25 Å) and 4 Ni at 3.16 Å", "Ni": "5 Ge (1 at 2.30, 2 at 2.37 and 2 at 2.38 Å) and 4 Gd at 3.16 Å", "Ge1": "1 Ni at 2.30 Å, 2 Ge at 2.50 Å and 6 Gd (4 at 3.13 and 2 at 3.25 Å)", "Ge2": "4 Ni (2 at 2.37 and 2 at 2.38 Å), 4 Ge at 2.93 Å and 4 Gd (2 at 3.13 and 2 at 3.15 Å)"}, "shortest_distances_of_other_pairs_Å": {"Ni–Ni": 3.74}, "lowest_mixture_of_other_formulas": [{"formula": "Gd4Ni3Ge8", "space_group": "Pmm2", "share_of_atoms": 0.75, "formation_energy_eV_per_atom": -0.721, "structure_is_by_analogy": true}, {"formula": "GdNi2Ge2", "space_group": "I4/mmm", "share_of_atoms": 0.25, "formation_energy_eV_per_atom": -0.695, "structure_is_from": "the Materials Project"}], "energy_above_that_mixture_meV_per_atom": -23}, "structure": {"cell": {"a": 4.134, "b": 16.656, "c": 4.143}, "sites": [["Gd", "4c", 0, 0.1085, 0.25], ["Ni", "4c", 0, 0.32, 0.25], ["Ge", "4c", 0, 0.4579, 0.25], ["Ge", "4c", 0, 0.7493, 0.25]], "relaxed_in": "r²SCAN", "before_relaxation": {"source": "a calculated one from the Open Quantum Materials Database", "space_group": "Cmcm", "cell": {"a": 4.121, "b": 16.704, "c": 4.2}, "sites": [["Gd", "4c", 0, 0.1074, 0.25], ["Ni", "4c", 0, 0.3207, 0.25], ["Ge", "4c", 0, 0.4586, 0.25], ["Ge", "4c", 0, 0.7482, 0.25]]}}, "notes_on_the_results": {"notes": ["Learned potentials relaxed some other structures of this formula and put them higher, and DFT didn't calculate them, so one may still be lower. The nearest is in space group Immm, and is estimated to lie about 25 meV per atom higher.", "The relaxed crystal is itself among the listed phases, one built by analogy with a form of TbNiGe₂."]}, "run_times": {"relaxation_and_ground_state": ["r²SCAN single point, 5 runs (8 atoms, spin-polarised): from 17 s (72 k-points) to 52 s (320 k-points, light settings) on 4 vCPUs (AMD EPYC), summing to 2.5 min.", "r²SCAN single point, 8 runs (spin-polarised): from 13 s (16 atoms, 160 k-points, light settings) to 31 s (16 atoms, 192 k-points, light settings) on 16 vCPUs (AMD EPYC), summing to 2.7 min.", "r²SCAN relaxation, 2 runs (8 atoms, spin-polarised): 20 s (270 k-points, 5 steps) and 36 s (576 k-points, 4 steps) on 16 vCPUs (AMD EPYC).", "r²SCAN single point with band energies (8 atoms, 576 k-points, bands at 281 k-points, spin-polarised): 45 s on 16 vCPUs (AMD EPYC).", "Together these used 81 vCPU-minutes."]}}